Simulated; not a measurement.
{"formula": "TlBa4Bi3O12", "space_group": "C2/m", "property": "band gap", "method": {"name": "HSE06, without phonons or spin–orbit coupling, but for the values that name the coupling", "program": "dft", "known_error": "In our tests HSE06 closed several narrow gaps, of up to 0.3 eV, and an optical one of 0.75 eV. A zero can also be false where the real crystal has a lower symmetry."}, "notes": ["The calculation keeps the crystal's symmetry, so it could miss a gap that needs orbitals or charges to order, or atoms to pair."], "caution": "The crystal's structure or ground state is in some doubt; see the notes after the results.", "values": {"band_gap_eV": 0.0, "band_gap_with_spin_orbit_eV": 0.0}, "structure": {"cell": {"a": 10.605, "b": 6.104, "c": 10.578, "beta": 108.87}, "sites": [["Tl", "2a", 0, 0, 0], ["Ba", "4i", 0.1256, 0, 0.3716], ["Ba", "4i", 0.3709, 0, 0.1186], ["Bi", "2d", 0, 0.5, 0.5], ["Bi", "4i", 0.2505, 0, 0.7512], ["O", "4i", 0.0977, 0, 0.84], ["O", "4i", 0.4031, 0, 0.6605], ["O", "8j", 0.145, 0.2429, 0.6117], ["O", "8j", 0.147, 0.254, 0.1133]], "relaxed_in": "r²SCAN", "starting_structure": "a guess, made by putting other elements into another crystal's structure, and relaxing or resizing it with learned potentials"}, "ground_state": {"method": "r²SCAN", "program": "dft", "energy_above_hull_meV_per_atom": 0, "band_gap_eV": 0.0, "band_gap_with_spin_orbit_eV": 0.0, "magnetic_order": "none"}, "notes_on_the_results": {"notes": ["When HSE06 is made self-consistent with spin–orbit coupling, there is still no gap.", "The remaining notes are on the crystal's structure and ground state.", "By the formula's charges, its Bi has a partly filled s shell, so in the real crystal those ions may split into two valences and open a gap. In our tests BaBiO₃, SrBiO₃ and BiO₂ were metals with one Bi site, but had gaps in lower forms with two."]}, "run_times": {"this_property": ["HSE06 single point with band energies (20 atoms, 64 k-points, bands at 4 k-points): 58 s on 16 vCPUs (Intel Xeon).", "r²SCAN+SOC single point with band energies (20 atoms, 98 k-points, with a search for the band edges over many further k-points): 73 s on 16 vCPUs (Intel Xeon).", "HSE06+SOC single point with band energies (20 atoms, 64 k-points, bands at 2 k-points): 5.6 min on 32 vCPUs (Intel Xeon).", "Together these used 3.6 vCPU-hours."]}}